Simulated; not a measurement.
{"formula": "Tl2CeAg2Te4", "space_group": "C2/m", "property": "band gap", "method": {"name": "HSE06, without phonons or spin–orbit coupling, but for the values that name the coupling", "program": "dft", "known_error": "In our three tests on gaps that end in an empty f level, HSE06 without spin–orbit coupling lay 0 to 1.1 eV above the measured optical gap."}, "notes": ["HSE06's band edges were sought on its k-mesh, at points where the ground state's bands lie at or near their edges, and where its own levels pointed to a narrower gap. So a place that symmetry doesn't fix is usually taken from those bands, and is only rough.", "The change that spin–orbit coupling makes to the gap is from HSE06 made self-consistent with it.", "Coordinates of k are in the reciprocal axes of the conventional cell.", "The remaining notes are on the crystal's structure and ground state.", "r²SCAN leaves the 4f electron of trivalent Ce at the Fermi level, which can make an insulator a metal. A partly filled 4f shell has several states in r²SCAN, and a calculation can end in one that is up to 0.1 eV per atom above the lowest.", "The ground state's two gaps alone don't show whether spin–orbit coupling has inverted the bands."], "caution": "The crystal's structure or ground state is in some doubt; see the notes after the results.", "structure": {"cell": {"a": 15.523, "b": 4.468, "c": 9.984, "beta": 128.14}, "sites": [["Tl", "4i", 0.3704, 0, 0.3001], ["Ag", "4i", 0.31, 0, 0.6252], ["Ce", "2a", 0, 0, 0], ["Te", "4i", 0.0743, 0, 0.3677], ["Te", "4i", 0.3383, 0, 0.9319]], "relaxed_in": "r²SCAN+rVV10", "starting_structure": "a calculated one, made by putting other elements into a structure from the Materials Project or the Crystallography Open Database and relaxing it with the learned potential PET-OMat"}, "values": {"band_gap_eV": 0.7, "gap_type": "indirect", "valence_top_at": "zone-boundary point k = (1, 0, −0.5)", "conduction_bottom_at": "zone-boundary point k = (0.5, 0.5, 0)", "least_direct_gap_eV": 1.06, "least_direct_gap_at": "near k = (1, 0, −0.33)", "band_gap_with_spin_orbit_eV": 0.58, "least_direct_gap_with_spin_orbit_eV": 0.88}, "ground_state": {"method": "r²SCAN+rVV10", "program": "dft", "energy_above_hull_meV_per_atom": 2, "band_gap_eV": 0.24, "band_gap_with_spin_orbit_eV": 0.14, "magnetic_order": "none"}, "notes_on_the_results": {"notes": ["The remaining notes are on the crystal's structure and ground state.", "Its Ce comes out tetravalent, with no moment, which is doubtful in a compound without N, O, F or Cl: in our tests Ce was trivalent in all 30 such compounds that had a gap and a measured structure, though most of their formulas ask for that. So the real crystal, if it exists, may have moments on Ce, and then a narrower gap or none, whatever the method's usual error."]}, "run_times": {"this_property": ["HSE06 single point with band energies, 3 runs (9 atoms, bands at 4 k-points): from 60 s (24 k-points) to 3.2 min (72 k-points) on 16 vCPUs (AMD EPYC), summing to 6.4 min.", "HSE06 single point, 3 runs (9 atoms): from 64 s (36 k-points) to 2.1 min (72 k-points) on 16 vCPUs, summing to 4.6 min.", "HSE06+SOC single point with band energies, 4 runs (9 atoms, 36 k-points): from 7.2 min (bands at 1 k-point) to 22 min (bands at 11 k-points) on 32 vCPUs (Intel Xeon), summing to 70 min.", "Together these used 40 vCPU-hours."]}}